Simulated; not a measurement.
{"material": "amorphous SiO₂/largely crystalline HfO₂ with an oxide layer of 50% Gd and 50% Sm, at 3.6×10¹⁴ cations/cm²", "family": "thinner and thicker dipole layers between amorphous silica and largely crystalline hafnia", "design": {"dopant": "Sm", "codopant": "Gd", "share": 50, "cations": 4}, "added_cations_1e14_per_cm2": {"Gd": 1.81, "Sm": 1.81}, "method": "Learned potentials made this structure. NEP89 quenched the two films, and PET-MAD relaxed them, and then, with every mass set to 25 u, melted the middle of the stack at 5000 K, held it at 3200 K for 4.5 ps, cooled it to 1400 K in 9 ps and then to 100 K, and relaxed it. r²SCAN in VASP at 420 eV (PAW, Γ point, dipole correction) then relaxed it for up to 12 steps, towards 0.12 eV/Å. Atoms tagged 0 stayed where the potentials put them, and those tagged 2 moved as one body. A threshold shift is the vacuum step of a blank, which is the same stack with a layer of HfO₂, less this stack's. The learned potential is poor for open 4f shells, so it melted Y in place of Gd, and only the DFT relaxation tells the two apart. There Gd is trivalent, with its 4f electrons held in the core, so their levels are left out of the gap. The learned potential is poor for open 4f shells, so it melted Y in place of Sm, and only the DFT relaxation tells the two apart. There Sm is trivalent, with its 4f electrons held in the core, so their levels are left out of the gap. Our DFT code has no PAW file of Eu, Gd or Yb with 4f in the core, so VASP calculated these cells. The undoped ones are our DFT code's. The blank's layer has as many cations as this one. What HSE06 adds to the blank is taken from a blank with eight. No cell was tested for whether bonds still join the silica to the hafnia.", "check_against_measurements": "At this dose the method failed its check. With La, Al and Y, mean shifts from the blank were 0.165 V off, where predicting no shift gives 0.166, though the three came out in the measured order. From the stack with no layer, which wasn't the check's zero, they were 0.05 V off. The measured values were interpolated or scaled from other doses, and the other elements and quantities are unchecked at this one. Measured with Gd alone, in other stacks: about −0.35 V from a cap of unknown dose, though +0.11 V without the gate's silicon overlayer (Caraveo-Frescas et al., Applied Physics Letters, 2012). No measured shift was compared for Sm.", "limits": "There is no silicon channel, gate metal or fixed charge, and the layer was put at the interface by hand. The potentials have no explicit long-range electrostatics. PET-MAD's energies favour large dipoles more than r²SCAN's do, so it probably exaggerates differences between layers. The slab's free faces can set its gap. The melt's height is fixed by an assumed volume for each oxide, which the added thickness mostly repeats.", "note": "This is one small glass. Its step scatters from glass to glass by 0.6 to 1.2 V, depending on the layer, so only the mean of many is a prediction. A state's shares are of its weight inside VASP's PAW spheres, and another division would give other shares.", "caution": "Some of these results are doubtful; see the notes after them.", "zero_of_the_shifts": "The blank only adds HfO₂ to HfO₂, which should shift nothing, yet its vacuum step lies 0.21 ± 0.05 V from that of the stack with no layer, for an unknown cause. So the zero of these shifts is unsure by about that much, and those from the blank were mostly more negative than the measured ones.", "threshold_shift_of_all_cells_V": {"mean": -0.301, "standard_error": 0.076, "cells": 128, "mean_from_the_stack_with_no_layer": -0.088}, "r2SCAN": {"vacuum_step_hafnia_less_silica_eV": -1.135, "slab_gap_eV": 4.278, "highest_filled_state_shares": {"Si": 0.0, "O": 0.89, "Hf": 0.07, "Sm": 0.02, "Gd": 0.02}, "lowest_empty_state_shares": {"Si": 0.0, "O": 0.14, "Hf": 0.86, "Sm": 0.0, "Gd": 0.0}, "threshold_shift_V": -1.029, "largest_force_left_eV_per_angstrom": 0.11, "dopants": {"Gd": {"effective_coordination_number": 5.34, "oxygen_bond_angstrom": 2.28, "share_of_its_oxygens_on_Si": 0.27, "share_of_its_oxygens_on_Hf": 0.82}, "Sm": {"effective_coordination_number": 4.58, "oxygen_bond_angstrom": 2.297, "share_of_its_oxygens_on_Si": 0.2, "share_of_its_oxygens_on_Hf": 0.8}}, "Si_O_Si_bridges": 44, "oxygens_on_one_Si": 8, "O_O_bonds": 0}, "structure_from_the_learned_potentials": {"cell_angstrom": [10.5, 10.5, 28.0], "elements": "Si Si O O Si O Si O O O O O Si O O O Si O O O O Si O O Si O O O O O Si O O O O O O Si O O Si O O O Si O O O O O O Si O Si O O O Si O Si Si O Si Si Si Si Si O Si O Si O O O O Hf O Hf O O Hf O O Hf Hf Hf O Hf Hf O Hf O O O O O O O O Hf Hf O O O Hf Hf O Hf O O O O O Hf O O Hf Hf O O O Hf O O O O O Hf O O O Hf Hf O O O O Hf Hf Hf O O O O O Sm O O Gd O Gd Sm O O", "tags": "1110110010101001010011110011100110001110111001110010000001111010000001102221222211111211211112222121222122122211211222111121112111222122112121211111111111", "positions_angstrom": [[9.078, 8.334, 11.129], [9.527, 3.49, 11.676], [9.786, 7.865, 9.782], [8.092, 8.083, 7.802], [0.119, 2.474, 9.096], [7.326, 3.648, 17.749], [3.524, 4.917, 7.827], [3.116, 3.634, 6.883], [1.436, 0.028, 12.907], [4.098, 6.416, 5.335], [4.222, 3.553, 11.429], [0.769, 2.7, 5.906], [1.363, 9.184, 12.014], [2.774, 8.664, 6.305], [2.64, 6.227, 7.468], [7.698, 1.48, 9.676], [5.498, 5.743, 5.968], [0.056, 3.471, 10.397], [1.29, 6.825, 5.38], [4.812, 10.078, 5.899], [1.763, 9.539, 10.451], [4.422, 4.987, 10.704], [7.922, 7.117, 11.164], [4.22, 8.798, 10.633], [6.309, 0.128, 6.094], [5.06, 5.32, 7.474], [4.407, 1.662, 16.735], [3.903, 6.234, 11.584], [3.479, 4.768, 9.411], [6.863, 2.955, 7.537], [2.055, 2.389, 6.862], [5.33, 2.159, 9.49], [2.514, 8.167, 12.557], [10.346, 6.828, 7.721], [1.585, 2.335, 8.42], [8.13, 5.674, 8.815], [2.53, 2.277, 14.128], [8.822, 0.865, 10.618], [5.48, 1.599, 12.307], [6.619, 6.899, 5.911], [2.211, 0.665, 14.207], [8.465, 9.843, 11.054], [6.491, 1.423, 15.218], [3.594, 10.123, 8.334], [2.75, 7.057, 6.074], [8.319, 4.515, 11.262], [5.988, 5.334, 10.384], [8.937, 1.944, 11.862], [6.418, 1.572, 5.334], [9.166, 7.465, 5.48], [10.168, 1.023, 9.707], [3.431, 10.082, 6.728], [10.021, 4.987, 5.969], [7.791, 7.989, 6.194], [2.642, 0.963, 6.364], [6.151, 4.342, 5.36], [6.517, 0.387, 7.679], [3.98, 7.822, 11.939], [10.365, 8.466, 12.143], [3.275, 9.977, 9.957], [4.669, 2.033, 10.979], [9.66, 3.036, 7.889], [7.56, 5.651, 10.406], [9.029, 7.041, 8.641], [10.364, 6.546, 6.11], [6.956, 3.012, 5.904], [6.589, 1.735, 8.564], [8.534, 3.008, 5.507], [9.867, 3.431, 6.315], [3.518, 0.912, 10.691], [6.195, 7.835, 14.245], [7.341, 9.453, 5.641], [5.94, 7.364, 22.66], [8.332, 9.113, 20.652], [3.132, 0.363, 22.607], [4.794, 1.86, 14.176], [5.611, 2.114, 20.849], [9.749, 0.36, 21.138], [5.939, 0.364, 22.66], [3.083, 9.114, 20.65], [8.694, 9.036, 14.861], [9.08, 0.16, 14.023], [9.532, 1.826, 16.703], [3.398, 2.097, 18.401], [8.288, 5.467, 18.471], [7.084, 9.113, 22.237], [10.19, 7.771, 14.946], [8.483, 2.206, 18.409], [4.498, 7.364, 21.133], [9.014, 5.988, 16.685], [2.936, 9.304, 18.512], [1.256, 0.413, 15.477], [4.111, 9.148, 16.884], [5.611, 5.613, 20.848], [3.082, 2.114, 20.651], [0.69, 0.36, 22.663], [3.082, 5.617, 20.651], [3.859, 5.682, 16.775], [8.38, 3.864, 22.612], [8.203, 9.248, 18.577], [1.835, 5.61, 22.238], [5.939, 3.864, 22.661], [0.36, 9.112, 20.85], [0.897, 5.581, 15.474], [7.085, 5.613, 22.238], [1.835, 2.111, 22.238], [9.516, 3.885, 19.056], [7.084, 2.112, 22.238], [0.69, 3.861, 22.666], [3.13, 3.863, 22.606], [6.445, 6.047, 17.937], [1.213, 8.804, 17.524], [8.332, 2.114, 20.653], [0.266, 7.018, 16.818], [5.184, 8.037, 13.006], [3.132, 7.364, 22.609], [9.748, 7.361, 21.138], [4.499, 3.864, 21.134], [6.473, 8.761, 17.803], [1.222, 6.115, 18.277], [4.365, 0.277, 18.997], [2.955, 5.324, 18.514], [0.36, 5.611, 20.851], [7.795, 4.193, 14.81], [7.742, 7.46, 13.833], [3.922, 7.364, 18.907], [0.359, 2.112, 20.853], [5.705, 0.097, 16.75], [4.306, 3.807, 19.075], [2.281, 3.549, 17.503], [0.692, 7.361, 22.663], [1.836, 9.11, 22.237], [9.748, 3.861, 21.139], [1.887, 0.661, 18.357], [8.381, 7.364, 22.612], [8.381, 0.362, 22.61], [4.613, 3.77, 14.728], [5.131, 7.34, 17.197], [4.499, 0.365, 21.135], [0.324, 0.217, 17.161], [5.61, 9.114, 20.847], [9.584, 0.334, 18.996], [8.332, 5.615, 20.653], [10.019, 3.878, 13.15], [9.179, 7.421, 18.901], [8.614, 2.145, 14.6], [9.18, 9.391, 16.809], [3.748, 0.13, 14.33], [6.114, 4.509, 16.088], [7.136, 0.663, 18.057], [9.336, 5.67, 14.405], [2.524, 4.152, 15.412], [6.504, 9.198, 15.147], [5.688, 6.712, 15.29]]}, "structure_after_r2SCAN": {"cell_angstrom": [10.5, 10.5, 28.0], "elements": "Si Si O O Si O Si O O O O O Si O O O Si O O O O Si O O Si O O O O O Si O O O O O O Si O O Si O O O Si O O O O O O Si O Si O O O Si O Si Si O Si Si Si Si Si O Si O Si O O O O Hf O Hf O O Hf O O Hf Hf Hf O Hf Hf O Hf O O O O O O O O Hf Hf O O O Hf Hf O Hf O O O O O Hf O O Hf Hf O O O Hf O O O O O Hf O O O Hf Hf O O O O Hf Hf Hf O O O O O Sm O O Gd O Gd Sm O O", "tags": "1110110010101001010011110011100110001110111001110010000001111010000001102221222211111211211112222121222122122211211222111121112111222122112121211111111111", "positions_angstrom": [[8.992, 8.313, 11.1], [9.582, 3.457, 11.676], [9.765, 7.857, 9.784], [8.092, 8.083, 7.802], [0.119, 2.454, 9.084], [7.163, 3.365, 17.569], [3.524, 4.917, 7.827], [3.116, 3.634, 6.883], [1.332, -0.177, 12.855], [4.098, 6.416, 5.335], [4.199, 3.427, 11.405], [0.769, 2.7, 5.906], [1.268, 9.015, 11.929], [2.774, 8.664, 6.305], [2.64, 6.227, 7.468], [7.718, 1.539, 9.664], [5.498, 5.743, 5.968], [0.076, 3.445, 10.382], [1.29, 6.825, 5.38], [4.812, 10.078, 5.899], [1.689, 9.432, 10.385], [4.445, 4.851, 10.686], [7.82, 7.122, 11.094], [4.141, 8.688, 10.567], [6.309, 0.128, 6.094], [5.06, 5.32, 7.474], [4.168, 1.384, 16.631], [3.93, 6.115, 11.531], [3.491, 4.692, 9.394], [6.863, 2.955, 7.537], [2.055, 2.389, 6.862], [5.301, 2.052, 9.486], [2.397, 7.955, 12.426], [10.346, 6.828, 7.721], [1.585, 2.335, 8.42], [8.13, 5.674, 8.815], [2.425, 1.985, 14.031], [8.815, 0.855, 10.59], [5.41, 1.422, 12.295], [6.619, 6.899, 5.911], [2.085, 0.395, 14.18], [8.427, 9.836, 10.99], [6.31, 1.2, 15.21], [3.594, 10.123, 8.334], [2.75, 7.057, 6.074], [8.43, 4.583, 11.321], [6.027, 5.153, 10.388], [8.938, 1.926, 11.844], [6.418, 1.572, 5.334], [9.166, 7.465, 5.48], [10.163, 0.998, 9.678], [3.431, 10.082, 6.728], [10.021, 4.987, 5.969], [7.791, 7.989, 6.194], [2.642, 0.963, 6.364], [6.151, 4.342, 5.36], [6.517, 0.387, 7.679], [3.899, 7.701, 11.856], [10.263, 8.345, 12.123], [3.207, 9.894, 9.928], [4.624, 1.903, 10.968], [9.66, 3.036, 7.889], [7.565, 5.611, 10.402], [9.029, 7.041, 8.641], [10.364, 6.546, 6.11], [6.956, 3.012, 5.904], [6.589, 1.735, 8.564], [8.534, 3.008, 5.507], [9.867, 3.431, 6.315], [3.446, 0.814, 10.685], [6.019, 7.683, 14.199], [7.341, 9.453, 5.641], [5.665, 7.063, 22.537], [8.057, 8.812, 20.53], [2.857, 0.062, 22.485], [4.641, 1.601, 14.145], [5.336, 1.813, 20.726], [9.474, 0.059, 21.015], [5.664, 0.064, 22.538], [2.807, 8.814, 20.528], [8.522, 8.823, 14.782], [8.886, -0.109, 13.854], [9.354, 1.535, 16.652], [3.153, 1.824, 18.284], [8.062, 5.175, 18.352], [6.808, 8.812, 22.115], [10.029, 7.599, 14.896], [8.256, 1.918, 18.312], [4.223, 7.063, 21.011], [8.759, 5.738, 16.575], [2.72, 9.022, 18.412], [1.084, 0.181, 15.426], [3.9, 8.857, 16.807], [5.336, 5.312, 20.725], [2.807, 1.814, 20.528], [0.415, 0.06, 22.541], [2.807, 5.316, 20.528], [3.654, 5.419, 16.684], [8.105, 3.564, 22.489], [7.972, 8.972, 18.47], [1.56, 5.31, 22.116], [5.664, 3.564, 22.539], [0.085, 8.812, 20.728], [0.637, 5.395, 15.449], [6.81, 5.312, 22.116], [1.56, 1.811, 22.116], [9.27, 3.59, 18.953], [6.809, 1.812, 22.116], [0.415, 3.561, 22.544], [2.855, 3.563, 22.484], [6.23, 5.764, 17.844], [1.005, 8.546, 17.437], [8.056, 1.814, 20.531], [0.002, 6.793, 16.782], [5.056, 7.964, 12.948], [2.856, 7.063, 22.487], [9.472, 7.06, 21.016], [4.224, 3.564, 21.011], [6.254, 8.475, 17.709], [1.01, 5.873, 18.181], [4.134, -0.002, 18.882], [2.716, 5.035, 18.398], [0.084, 5.311, 20.729], [7.616, 4.006, 14.555], [7.554, 7.286, 13.77], [3.694, 7.08, 18.816], [0.084, 1.811, 20.731], [5.473, -0.177, 16.698], [4.054, 3.514, 18.966], [2.039, 3.279, 17.408], [0.416, 7.061, 22.54], [1.561, 8.81, 22.115], [9.472, 3.56, 21.016], [1.671, 0.375, 18.276], [8.106, 7.063, 22.49], [8.106, 0.061, 22.488], [4.458, 3.514, 14.59], [4.906, 7.055, 17.133], [4.224, 0.064, 21.013], [0.123, -0.063, 17.099], [5.335, 8.814, 20.725], [9.358, 0.047, 18.899], [8.056, 5.315, 20.531], [10.144, 3.783, 13.133], [8.966, 7.134, 18.784], [8.467, 1.919, 14.515], [8.974, 9.134, 16.733], [3.616, -0.158, 14.313], [5.971, 4.303, 15.91], [6.922, 0.372, 17.982], [9.179, 5.521, 14.259], [2.286, 3.939, 15.248], [6.342, 9.024, 15.109], [5.467, 6.543, 15.2]]}, "notes_on_the_results": {"known_limit": "Where our DFT code holds a lanthanide's 4f shell in the core, it uses pslibrary's PAW files with an added f projector. That projector was set by agreement with VASP, so a repeat in VASP isn't wholly independent. "}, "run_times": ["melt and quench of 2 cells with the learned potential PET-MAD, 64 runs (154 atoms): 2,703 to 4,880 s each on 4 vCPUs (AMD EPYC).", "r²SCAN relaxation in VASP, 128 runs (154 atoms): 825 to 3,685 s each on 16 vCPUs (AMD EPYC, Intel Xeon).", "HSE06 single point in VASP, 4 runs (154 atoms): 1,452 to 1,565 s each on 16 vCPUs (AMD EPYC)."]}